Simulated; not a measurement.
{"formula": "Ba4HfO6", "space_group": "R-3c", "property": "orbital make-up of the electronic states", "method": {"name": "r²SCAN, with Löwdin's projections of the states", "program": "our DFT code", "known_error": "In our tests on 61 crystals, our DFT code and VASP agreed within 0.05 eV on a centre and 1 point on a share nine times in ten, but another choice of orbitals often changes a share by 10 to 60% of itself, and typically moves a centre by 0.1 eV, or by 0.3 for an early metal's d and 0.7 for a metal's p."}, "notes": ["Our DFT code projects the states on free atoms' orbitals, made orthogonal by Löwdin's method, and our own script averages over energy, so counts and shares are approximate.", "A shell's centre is the mean energy of the middle 80% of its filled states, over all its element's atoms, and its marks are the means around their 10% and 90% points. Its count includes its share of the bonds, so a formally empty shell has one too.", "What a shell has below the lowest energy that is counted, as in the 2s bands of N, O and F, is left out, so its count can be short.", "Energies are from the valence-band top, and states are counted down to −12 eV, or −17 for Ba 5p. A shell may have gaps between its marks, so its centre is a mean and needn't be a level. Weight in a distant band can pull a mark far out, and the centre too.", "The shares of the highest filled and the lowest empty state are means over any states that are degenerate with them. Those within 0.3 eV can differ, since a flatter band nearby can outweigh that state.", "The rest of the states lies in shells that aren't named, such as most elements' outer s, or in no orbital, as between the atoms. Most metals' empty p shells aren't projected on, so their neighbours' counts and shares take in part of that weight.", "The empty d shell of Ba is projected on for the shares, and not for the counts.", "The d shell of Ba is wide enough to take in part of the neighbours' states, so its weight in the filled states can be too high.", "These states are calculated without spin–orbit coupling, which would split Ba 5p and Hf 5d.", "The remaining notes are on the crystal's structure and ground state.", "The gap in r²SCAN is typically 20 to 30% too narrow, by our tests."], "structure": {"cell": {"a": 10.391, "c": 12.909}, "sites": [["Ba", "6a", 0, 0, 0.25], ["Ba", "18e", 0.3612, 0, 0.25], ["Hf", "6b", 0, 0, 0], ["O", "36f", 0.0229, 0.1762, 0.4043]], "relaxed_in": "r²SCAN", "starting_structure": "a calculated one from the Alexandria database"}, "values": {"filled_shells": {"Ba 5p": {"electrons_per_atom": 5.9, "centre_eV": -10.97, "lower_mark_eV": -11.5, "upper_mark_eV": -10.1}, "Hf 5d": {"electrons_per_atom": 1.9, "centre_eV": -2.26, "lower_mark_eV": -5.3, "upper_mark_eV": -1.4}, "O 2p": {"electrons_per_atom": 5.3, "centre_eV": -1.32, "lower_mark_eV": -2.6, "upper_mark_eV": -0.4}}, "shares_within_0.3_eV_of_the_valence_band_top_percent": {"O 2p": 92, "Ba 5d": 2, "the rest": 5}, "shares_within_0.3_eV_of_the_conduction_band_bottom_percent": {"Ba 5d": 78, "Hf 5d": 7, "O 2p": 6, "the rest": 10}, "shares_of_the_highest_filled_state_percent": {"O 2p": 92, "Ba 5d": 1, "the rest": 7}, "shares_of_the_lowest_empty_state_percent": {"Ba 5d": 85, "O 2p": 7, "the rest": 7}}, "ground_state": {"method": "r²SCAN", "program": "our DFT code", "energy_above_hull_meV_per_atom": 58, "magnetic_order": "none"}, "notes_on_the_results": {"notes": ["The highest energy at which Ba 5p holds most of the states is −10.32 eV, and the next band begins 0.45 eV above that."]}, "run_times": {"this_property": ["Our DFT code, r²SCAN single point with density of states, 2 runs (22 atoms, 4×4×4 k-mesh, 8×8×8 k-mesh for the density of states): 29 to 30 s each on 16 vCPUs (AMD EPYC).", "Of these, the runs added for the analysis of the shells (methods run: r²SCAN) used 7.7 vCPU-minutes.", "Of these, the runs added for the analysis of the band edges (methods run: r²SCAN) used 8.0 vCPU-minutes.", "A calculation may also rest on runs that weren't added for it."]}}